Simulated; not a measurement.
{"formula": "Y2ZnTe", "space_group": "Cmcm", "property": "magnetic ground state among collinear orders", "method": {"name": "r²SCAN+rVV10", "program": "dft", "known_error": "On metals with no moment on V to Ni or in an f shell in our tests, it told rightly whether a magnet has a net moment or is an antiferromagnet in 4 of 7, gave moments to 7 of 18 that have no magnetic order, and made weak magnets' moments several times too large. Its competing phases and elements may have used one too. Put on one zero, their energies agreed within 0.13 meV per atom in nine of ten, but about one magnetic run in fifty ended in another state."}, "notes": ["The moments are spins alone, and a site's is that within a sphere whose radius is about 0.4 of its atom's shortest bond.", "A label such as Y1 counts that element's sites, in the structure's order.", "The polarisation is averaged over about 0.1 eV.", "The values leave out spin–orbit coupling."], "caution": "Some of these results are doubtful; see the notes after them.", "structure": {"cell": {"a": 4.184, "b": 23.555, "c": 4.263}, "sites": [["Y", "4c", 0, 0.063, 0.25], ["Y", "4c", 0, 0.3337, 0.25], ["Zn", "4c", 0, 0.4626, 0.25], ["Te", "4c", 0, 0.1955, 0.25]], "relaxed_in": "r²SCAN+rVV10", "starting_structure": "a calculated one from the Alexandria database"}, "values": {"magnetic_order": "ferromagnetic", "kind_of_order_is_decided_in_this_method": false, "net_moment_μB_per_formula_unit": 0.43, "magnetisation_T": 0.047, "site_moments_μB": {"Y1": 0.1, "Y2": 0.06}, "spin_polarisation_at_fermi_level_percent": 15, "list_of_orders": [{"order": "parallel spins", "energy_meV_per_magnetic_atom": 0}, {"order": "no moments", "energy_meV_per_magnetic_atom": 6.4}]}, "ground_state": {"method": "r²SCAN+rVV10", "program": "dft", "energy_above_hull_meV_per_atom": 22}, "notes_on_the_results": {"notes": ["By their coarse meshes of k-points, the list's energies can be several meV off.", "The magnetic order is undecided, since the lowest states are too close to rank with confidence. One of them has no moments, and the values are for another. The pairs that Te bridges at over 140° are Y–Te–Y at 5.97 Å (154°) and 6.38 Å (180°). DFT often gives a metal weak moments that the real one lacks, so this one's may not be real.", "This is the lowest state found from seven collinear starts. The list's distances and energies, per Y, are from rougher runs with fewer k-points, on the structure relaxed from parallel spins. With the two compared states relaxed and with the full k-points, the best other state lies 1.9 meV per Y higher.", "Its states at the Fermi level have no value with spin–orbit coupling, since the ground state and the further runs with it and without it don't all have the same net moment, which may or may not be the coupling's doing."]}}